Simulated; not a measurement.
{"formula": "Ni4TiGeO8", "space_group": "F-43m", "property": "shifts of the vibrations at Γ with pressure", "method": {"name": "harmonic modes at Γ, from force constants by displacements in r²SCAN+U, in cells with 2% less and more volume, with the shape and atoms relaxed, in the same magnetic order", "program": "The DFT code, with our own scripts for the modes and their slopes", "known_error": "We haven't tested a magnet's slopes against measurement, but in 14 insulators without moments, half of 62 measured slopes, all under 10 cm⁻¹ per GPa, were met within 0.4."}, "notes": ["A Grüneisen parameter is −d ln ν/d ln V, and a slope is that times the frequency over the bulk modulus, both at zero pressure and 0 K.", "In our tests, two codes' Grüneisen parameters differed by up to 0.15 for lines above 170 cm⁻¹, and mostly by up to 0.4 for those from 90 to 150, and none under 90 was compared. For a line near 90 cm⁻¹ that pressure softens fast, they were −5.9 and −4.4.", "Polar modes are taken at their transverse frequencies.", "The magnetic order lowers the symmetry, and so splits some lines. Their means are given.", "The remaining notes are on the crystal's structure and ground state.", "In our tests on oxides of divalent Mn or Ni, the gap in r²SCAN with a U was mostly too narrow, by up to 1.8 eV.", "r²SCAN+U can choose the wrong magnetic order, or give one to a crystal that really has none."], "structure": {"cell": {"a": 8.298}, "sites": [["Ni", "16e", 0.6256, 0.6256, 0.6256], ["Ti", "4a", 0, 0, 0], ["Ge", "4c", 0.25, 0.25, 0.25], ["O", "16e", 0.3744, 0.3744, 0.3744], ["O", "16e", 0.8723, 0.8723, 0.8723]], "relaxed_in": "r²SCAN+U (U = 2.4 eV on Ni and 1.4 eV on Ti)", "starting_structure": "a calculated one from the Materials Project"}, "values": {"highest_mode_slope_cm-1_per_GPa": 4.4, "highest_mode_gruneisen_parameter": 1.15, "least_gruneisen_parameter_of_modes_from_50_cm-1": 0.05, "modes": [{"frequency_cm-1": 164, "symmetry": "T1", "allowed_in": "neither Raman nor infrared", "gruneisen_parameter": 0.9, "slope_cm-1_per_GPa": 0.7, "kinetic_energy_and_motion": "Ni 90%"}, {"frequency_cm-1": 194, "symmetry": "T2", "allowed_in": "Raman and infrared", "gruneisen_parameter": 0.05, "slope_cm-1_per_GPa": 0.1, "kinetic_energy_and_motion": "Ni 62%, Ge 17%"}, {"frequency_cm-1": 211, "symmetry": "T2", "allowed_in": "Raman and infrared", "gruneisen_parameter": 1.29, "slope_cm-1_per_GPa": 1.4, "kinetic_energy_and_motion": "Ge 33%, Ti 33%, O 32%"}, {"frequency_cm-1": 230, "symmetry": "E", "allowed_in": "Raman", "gruneisen_parameter": 1.6, "slope_cm-1_per_GPa": 1.8, "kinetic_energy_and_motion": "Ni 98%"}, {"frequency_cm-1": 314, "symmetry": "T1", "allowed_in": "neither Raman nor infrared", "gruneisen_parameter": 1.45, "slope_cm-1_per_GPa": 2.3, "kinetic_energy_and_motion": "O 99%"}, {"frequency_cm-1": 325, "symmetry": "T2", "allowed_in": "Raman and infrared", "gruneisen_parameter": 1.68, "slope_cm-1_per_GPa": 2.7, "kinetic_energy_and_motion": "Ni 63%, O 15%"}, {"frequency_cm-1": 328, "symmetry": "A1", "allowed_in": "Raman", "gruneisen_parameter": 1.24, "slope_cm-1_per_GPa": 2.0, "kinetic_energy_and_motion": "Ni 99%"}, {"frequency_cm-1": 335, "symmetry": "E", "allowed_in": "Raman", "gruneisen_parameter": 1.36, "slope_cm-1_per_GPa": 2.3, "kinetic_energy_and_motion": "O 99%"}, {"frequency_cm-1": 395, "symmetry": "T1", "allowed_in": "neither Raman nor infrared", "gruneisen_parameter": 1.66, "slope_cm-1_per_GPa": 3.3, "kinetic_energy_and_motion": "O 90%"}, {"frequency_cm-1": 398, "symmetry": "T2", "allowed_in": "Raman and infrared", "gruneisen_parameter": 1.5, "slope_cm-1_per_GPa": 3.0, "kinetic_energy_and_motion": "O 68%, Ni 24%"}, {"frequency_cm-1": 476, "symmetry": "E", "allowed_in": "Raman", "gruneisen_parameter": 1.21, "slope_cm-1_per_GPa": 2.9, "kinetic_energy_and_motion": "O 98%"}, {"frequency_cm-1": 496, "symmetry": "T2", "allowed_in": "Raman and infrared", "gruneisen_parameter": 0.91, "slope_cm-1_per_GPa": 2.3, "kinetic_energy_and_motion": "O 91%"}, {"frequency_cm-1": 632, "symmetry": "T2", "allowed_in": "Raman and infrared", "gruneisen_parameter": 1.77, "slope_cm-1_per_GPa": 5.6, "kinetic_energy_and_motion": "O 80%; stretches Ge–O"}, {"frequency_cm-1": 646, "symmetry": "T2", "allowed_in": "Raman and infrared", "gruneisen_parameter": 1.73, "slope_cm-1_per_GPa": 5.6, "kinetic_energy_and_motion": "O 74%, Ti 21%; stretches Ti–O"}, {"frequency_cm-1": 714, "symmetry": "A1", "allowed_in": "Raman", "gruneisen_parameter": 1.42, "slope_cm-1_per_GPa": 5.0, "kinetic_energy_and_motion": "O 99%; stretches Ge–O"}, {"frequency_cm-1": 771, "symmetry": "A1", "allowed_in": "Raman", "gruneisen_parameter": 1.15, "slope_cm-1_per_GPa": 4.4, "kinetic_energy_and_motion": "O 100%; stretches Ti–O"}], "bulk_modulus_GPa": 201}, "ground_state": {"method": "r²SCAN+U", "program": "dft", "energy_above_hull_meV_per_atom": 2, "magnetic_order": "antiferromagnetic"}, "notes_on_the_results": {"notes": ["A separate calculation of its harmonic spectrum, by frozen waves, found no imaginary mode at its own wavevectors."]}, "run_times": {"this_property": ["r²SCAN+U relaxation in a fixed cell, 5 runs (28 atoms, 150 k-points, spin-polarised): from 49 s (2 steps) to 85 s (3 steps) on 16 vCPUs (AMD EPYC), summing to 5.7 min.", "r²SCAN+U finite-difference Γ-point phonons with their ground state, 3 runs (28 atoms, 36 k-points, spin-polarised): 9.4 to 11 min each on 16 vCPUs (Intel Xeon), summing to 31 min.", "Together these used 9.8 vCPU-hours."]}}